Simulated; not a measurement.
{"formula": "Ca3Rh6P5", "space_group": "Pmmn", "property": "plasma frequency and Fermi velocity", "method": {"name": "r²SCAN", "program": "The DFT code and BoltzTraP2 26.3.1", "known_error": "In our tests on 28 metals, its plasma frequencies missed the measured ones by 13% in the median and were mostly too high, most of all in the magnets Fe and FeSn, at 1.7 and 2.6 times the measured."}, "notes": ["BoltzTraP2 interpolated the bands from 1470 irreducible k-points. The sums over the Fermi surface are at 300 K, without spin–orbit coupling. The plasma frequency is Drude's, unscreened. All electrons are taken to have one mean free path λ, which isn't calculated. Correlations that make electrons heavier are left out."], "values": {"plasma_frequency_eV": 2.57, "rms_fermi_velocity_1e5_m_per_s": 2.87, "resistivity_times_mean_free_path_1e-16_ohm_m2": 23.7, "lowest_plasma_frequency_eV": 1.88, "highest_plasma_frequency_eV": 3.0, "resistivity_times_mean_free_path_along_best_axis_1e-16_ohm_m2": 17.7, "resistivity_times_mean_free_path_along_worst_axis_1e-16_ohm_m2": 42.8}, "structure": {"origin_choice": 2, "cell": {"a": 3.83, "b": 12.161, "c": 9.802}, "sites": [["Ca", "2a", 0.25, 0.25, 0.234], ["Ca", "4e", 0.25, 0.602, 0.2511], ["Rh", "2b", 0.25, 0.75, 0.0101], ["Rh", "2b", 0.25, 0.75, 0.5273], ["Rh", "4e", 0.25, 0.0815, 0.4842], ["Rh", "4e", 0.25, 0.5466, 0.898], ["P", "2a", 0.25, 0.25, 0.6035], ["P", "4e", 0.25, 0.1289, 0.9834], ["P", "4e", 0.25, 0.5722, 0.6566]], "relaxed_in": "r²SCAN", "starting_structure": "a calculated one from the Alexandria database"}, "ground_state": {"method": "r²SCAN", "program": "dft", "energy_above_hull_meV_per_atom": 54, "magnetic_order": "none"}, "notes_on_the_results": {"notes": ["The plasma frequency is 3.00 eV along a, 2.70 along b and 1.88 along c, with a root mean square of 2.57. On their own k-mesh, these sums have 0.50 states per eV and atom at the Fermi level.", "The resistivity times λ is 17.7 × 10⁻¹⁶ Ω m² along a, 21.4 along b and 42.8 along c, with a harmonic mean of 23.7."]}, "run_times": {"this_property": ["r²SCAN single point with band energies, 11 runs (28 atoms, 96 k-points): from 42 s (bands at 40 k-points) to 2.4 min (bands at 320 k-points) on 16 vCPUs, summing to 16 min.", "BoltzTraP2, band interpolation and Boltzmann transport, 5 runs (28 atoms, 14 bands): from 3 s (40 irreducible k-points) to 17 s (1,470 irreducible k-points) on 4 vCPUs, summing to 31 s.", "Together these used 4.4 vCPU-hours."]}}